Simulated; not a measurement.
{"formula": "MoCr5Si2", "space_group": "P-4m2", "property": "relaxed structure and formation energy", "method": {"name": "r²SCAN", "program": "dft", "known_error": "On magnetic metals in our tests, it missed measured formation enthalpies by 0.08 eV per atom and volumes by 2% on average. Its competing phases and elements may have used any of our builds. Put on one zero, their energies agreed within 0.13 meV per atom in nine of ten, but about one magnetic run in fifty ended in another state."}, "notes": ["A learned potential took the relaxation's first steps, and DFT finished it. No distortion of lower symmetry was looked for, except any that an order of spins or orbitals brings, so the crystal may be unstable against one.", "The hull is built from a list of measured and predicted phases of these elements, in the same method. Most of those were relaxed by a learned potential and then loosely by DFT, which in a few left the potential's cell as it was.", "In our tests the cohesive energies of 22 transition metals missed by 0.4 eV per atom on average, and a compound carries its elements' errors in proportion.", "The states at the Fermi level are averaged over about 0.1 eV.", "A label such as Cr1 counts that element's sites, in the structure's order.", "The formation energy is relative to bcc Mo, antiferromagnetic bcc Cr and diamond Si.", "Our list of phases has no other structure of this formula, so none was compared.", "r²SCAN puts the magnetic metals Cr, Fe and Co too low in energy beside many of their compounds, so one that has been made can seem unstable, most of all where that element is among its competing phases. In our tests, the formation energies of CoSb, Co₂P, Zr₂Co, HfCo₂, FeGe, FeSi and Cr₃Si lay about 0.1 to 0.2 eV per atom above measured ones, but those of Pt's alloys with Cr or Fe (CrPt₃, FePt, FePt₃ and Fe₃Pt) lay about as far below.", "r²SCAN can give a metal moments that are too large, or that the real one lacks, and can choose the wrong order."], "caution": "Some of these results are doubtful; see the notes after them.", "structure": {"cell": {"a": 4.583, "c": 4.637}, "sites": [["Mo", "1a", 0, 0, 0], ["Cr", "1d", 0, 0, 0.5], ["Cr", "4k", 0.253, 0.5, 0.2491], ["Si", "2g", 0, 0.5, 0.7394]], "relaxed_in": "r²SCAN", "before_relaxation": {"source": "a calculated one from the Open Quantum Materials Database", "space_group": "P-4m2", "cell": {"a": 4.557, "c": 4.645}, "sites": [["Mo", "1a", 0, 0, 0], ["Cr", "1d", 0, 0, 0.5], ["Cr", "4k", 0.2554, 0.5, 0.2486], ["Si", "2g", 0, 0.5, 0.7379]]}}, "values": {"formation_energy_eV_per_atom": -0.156, "energy_above_hull_meV_per_atom": 43, "cohesive_energy_eV_per_atom": 4.21, "band_gap_eV": 0.0, "states_at_fermi_level_per_eV_per_atom": 0.58, "unenhanced_sommerfeld_coefficient_mJ_per_K2_per_mol_of_atoms": 1.36, "density_g_per_cm3": 7.03, "volume_Å3_per_atom": 12.17, "magnetic_order": "antiferromagnetic", "kind_of_order_is_decided_in_this_method": true, "net_moment_μB_per_formula_unit": 0.0, "dimensions_of_bonding": 3, "is_polar": false, "nearest_neighbours_Å": {"Cr–Cr": 2.26, "Mo–Cr": 2.32, "Cr–Si": 2.55}, "neighbours": {"Mo": "10 Cr (2 at 2.32 and 8 at 2.82 Å) and 4 Si at 2.59 Å", "Cr1": "2 Mo at 2.32 Å, 4 Si at 2.55 Å and 8 Cr at 2.82 Å", "Cr2": "8 Cr (2 at 2.26 to 2.32 and 6 at 2.81 to 2.82 Å), 4 Si (1 at 2.55, 2 at 2.56 and 1 at 2.63 Å) and 2 Mo at 2.82 Å", "Si": "10 Cr (4 at 2.55, 4 at 2.56 and 2 at 2.63 Å) and 2 Mo at 2.59 Å [icosahedron]"}, "shortest_distances_of_other_pairs_Å": {"Si–Si": 3.93}, "lowest_mixture_of_other_formulas": [{"formula": "Cr3Si", "space_group": "Pm-3n", "share_of_atoms": 0.625, "formation_energy_eV_per_atom": -0.161, "structure_is_from": "the Materials Project"}, {"formula": "Mo4CrSi3", "space_group": "I4/mcm", "share_of_atoms": 0.25, "formation_energy_eV_per_atom": -0.395, "structure_is_by_analogy": true}, {"formula": "Cr", "share_of_atoms": 0.125}], "energy_above_that_mixture_meV_per_atom": 43}, "notes_on_the_results": {"notes": ["In its magnetic order, a distortion strains the crystal by up to 0.2%, which is averaged out in the structure that is given."]}, "run_times": {"relaxation_and_ground_state": ["The learned potential PET-OMat, first guess at the structure, which DFT may not use (8 atoms): 9 s on 4 vCPUs (AMD EPYC).", "r²SCAN single point, 16 runs: from 8 s (8 atoms, 432 k-points, light settings) to 1.9 min (16 atoms, 196 k-points, spin-polarised, light settings) on 4 vCPUs (AMD EPYC), summing to 7.8 min.", "r²SCAN single point, 7 runs (spin-polarised): from 13 s (16 atoms, 6×6×6 k-mesh, light settings) to 27 s (8 atoms, 896 k-points) on 16 vCPUs (AMD EPYC), summing to 2.2 min.", "r²SCAN relaxation, 2 runs (8 atoms, 392 k-points): 17 s (5 steps) and 18 s (6 steps) on 4 vCPUs (AMD EPYC).", "r²SCAN relaxation, 5 runs (spin-polarised): from 20 s (8 atoms, 320 k-points, 8 steps) to 53 s (16 atoms, 192 k-points, 9 steps) on 16 vCPUs (AMD EPYC), summing to 2.8 min.", "r²SCAN single point with band energies (8 atoms, 896 k-points, bands at 549 k-points, spin-polarised): 40 s on 16 vCPUs (AMD EPYC).", "Together these used 2.1 vCPU-hours."]}}